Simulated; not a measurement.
{"material": "amorphous SiO₂/largely crystalline HfO₂ with an oxide layer of 75% Sc and 25% V", "family": "dipole layers between amorphous silica and largely crystalline hafnia", "design": {"dopant": "V", "codopant": "Sc", "share": 75}, "added_cations_1e14_per_cm2": {"Sc": 5.44, "V": 1.81}, "method": "Learned potentials made this structure. NEP89 quenched the two films, and PET-MAD relaxed them, and then, with every mass set to 25 u, melted the middle of the stack at 5000 K, held it at 3200 K for 4.5 ps, cooled it to 1400 K in 9 ps and then to 100 K, and relaxed it. r²SCAN at 500 eV (PAW, Γ point, dipole correction) then relaxed it for up to 12 steps, towards 0.12 eV/Å. Atoms tagged 0 stayed where the potentials put them, and those tagged 2 moved as one body. The undoped stacks' and crystalline oxides' values were calculated beforehand in the DFT code, with the same PAW files. A threshold shift is the vacuum step of a blank, which is the same stack with a layer of HfO₂, less this stack's.", "check_against_measurements": "This method missed its check: for six elements, differences between mean shifts were 0.32 V off, where 0.25 was allowed and predicting no change gives 0.44. That supports a large change's direction, and not its size. The other quantities are unchecked. Measured with Sc alone, in other stacks: −0.05 V for a whole film of its oxide, with fixed charge taken out (Adachi et al., ECS Transactions 11(4), 157, 2007). No measured shift was compared for V.", "limits": "There is no silicon channel, gate metal or fixed charge, and the layer was put at the interface by hand. The potentials have no explicit long-range electrostatics. PET-MAD's energies favour large dipoles more than r²SCAN's do, so it probably exaggerates differences between layers. The slab's free faces can set its gap. The melt's height is fixed by an assumed volume for each oxide, which the added thickness mostly repeats.", "note": "This is one small glass. Its step scatters from glass to glass by 0.6 to 1.2 V, depending on the layer, so only the mean of many is a prediction. A state's shares are as the DFT code divides it among the atoms, and another division would give other shares.", "zero_of_the_shifts": "The blank only adds HfO₂ to HfO₂, which should shift nothing, yet its vacuum step lies 0.26 ± 0.05 V from that of the stack with no layer, for an unknown cause. So the zero of these shifts is unsure by about that much, and those from the blank were mostly more negative than the measured ones. This layer's mean shift is negative from the blank and positive from the stack with no layer, so the calculation doesn't show which way it moves a threshold.", "threshold_shift_of_all_cells_V": {"mean": -0.195, "standard_error": 0.083, "cells": 126, "mean_from_the_stack_with_no_layer": 0.074}, "r2SCAN": {"vacuum_step_hafnia_less_silica_eV": 0.068, "slab_gap_eV": 1.595, "highest_filled_state_shares": {"Si": 0.0, "O": 0.94, "Hf": 0.06, "Sc": 0.0, "V": 0.0}, "lowest_empty_state_shares": {"Si": 0.01, "O": 0.26, "Hf": 0.02, "Sc": 0.01, "V": 0.71}, "threshold_shift_V": -0.464, "largest_force_left_eV_per_angstrom": 0.752, "dopants": {"Sc": {"effective_coordination_number": 4.65, "oxygen_bond_angstrom": 2.071, "share_of_its_oxygens_on_Si": 0.42, "share_of_its_oxygens_on_Hf": 0.62}, "V": {"effective_coordination_number": 3.95, "oxygen_bond_angstrom": 1.749, "share_of_its_oxygens_on_Si": 0.5, "share_of_its_oxygens_on_Hf": 0.38}}, "Si_O_Si_bridges": 41, "oxygens_on_one_Si": 15, "O_O_bonds": 0}, "structure_from_the_learned_potentials": {"cell_angstrom": [10.5, 10.5, 30.0], "elements": "Si O O Si Si Si Si O O Si Si O Si O O O O O O Si O O Si O O O O Si O Si O Si O O O O O O Si O O O Si O Si O Si Si O Si O Si Si O O Si O O O O O O O Si O Si O O O O O O O O O O Hf O O O O O O Hf Hf O Hf Hf Hf Hf O Hf O O Hf Hf Hf O O O O O O Hf Hf O O O O O O O Hf O O Hf O O O O O Hf O Hf O O O O O O O Hf O Hf O Hf Hf O O O Hf O Hf Hf O Sc Sc O V Sc O V O O O O O O Sc O Sc O O O Sc O", "tags": "1110011111001010100011011001101010001010101110000111001010011011011101011112112112111111121112112111212211211121221112212111221212211211211122111111111111111111111111", "positions_angstrom": [[3.339, 2.599, 16.631], [4.074, 8.389, 13.802], [3.903, 7.491, 11.313], [3.596, 3.694, 6.653], [5.059, 10.08, 8.472], [8.651, 2.343, 11.948], [3.389, 5.956, 11.202], [8.046, 0.891, 11.421], [0.662, 5.673, 14.041], [0.971, 1.76, 13.09], [6.963, 6.134, 8.24], [6.933, 4.547, 8.53], [9.036, 10.145, 10.974], [4.485, 0.013, 5.262], [10.236, 1.988, 12.066], [4.47, 0.942, 7.776], [6.882, 3.989, 15.602], [0.477, 1.61, 7.92], [4.698, 9.013, 7.325], [1.615, 8.083, 7.111], [7.873, 6.493, 11.995], [10.177, 5.804, 9.384], [4.222, 6.594, 6.605], [0.519, 4.588, 11.601], [8.249, 3.465, 10.805], [10.227, 4.294, 7.262], [6.672, 10.283, 8.639], [4.617, 8.932, 11.261], [4.468, 10.362, 12.153], [5.058, 1.201, 6.259], [8.18, 2.98, 13.372], [3.952, 9.093, 5.861], [10.028, 0.052, 9.775], [4.401, 7.62, 5.325], [2.312, 8.982, 5.902], [0.42, 6.954, 7.039], [9.68, 9.749, 12.431], [8.428, 6.353, 7.537], [4.4, 3.412, 9.76], [5.656, 6.439, 7.348], [4.534, 1.827, 15.884], [4.059, 3.789, 8.2], [3.739, 1.434, 11.99], [3.582, 2.212, 10.547], [7.308, 3.282, 9.469], [4.502, 2.638, 5.808], [7.608, 0.792, 7.74], [0.862, 3.185, 7.737], [8.03, 2.126, 8.612], [7.343, 7.603, 11.006], [2.201, 1.058, 12.336], [0.903, 5.034, 10.096], [9.959, 5.845, 7.778], [2.048, 3.235, 6.636], [8.364, 8.763, 10.529], [10.395, 0.1, 8.173], [6.767, 6.998, 9.609], [1.39, 3.783, 9.163], [3.802, 5.15, 6.004], [4.372, 9.563, 9.807], [7.266, 8.308, 14.242], [8.996, 0.065, 7.311], [2.859, 5.307, 12.61], [8.348, 7.756, 15.297], [0.916, 9.347, 7.912], [1.378, 4.734, 12.986], [5.87, 2.753, 9.933], [6.152, 8.593, 11.742], [6.688, 1.162, 6.424], [4.382, 4.854, 10.541], [2.917, 7.122, 7.52], [5.495, 5.215, 17.739], [5.927, 4.133, 20.293], [1.595, 3.278, 19.877], [9.686, 0.726, 17.248], [6.789, 0.306, 24.738], [7.453, 5.572, 17.09], [4.687, 0.757, 18.473], [8.719, 6.083, 23.098], [1.147, 7.932, 20.339], [1.431, 3.217, 13.646], [9.983, 4.042, 22.356], [10.371, 5.358, 19.849], [10.08, 3.942, 18.419], [8.227, 8.319, 18.96], [1.299, 5.006, 17.489], [2.76, 1.425, 19.194], [3.012, 8.542, 19.663], [0.309, 2.389, 21.422], [5.317, 5.883, 23.607], [9.161, 7.566, 20.859], [5.64, 2.486, 21.796], [3.816, 10.222, 20.699], [3.63, 9.474, 23.566], [5.777, 10.179, 20.012], [10.376, 5.999, 21.814], [7.656, 7.661, 22.392], [2.462, 7.212, 18.137], [9.717, 3.456, 16.307], [3.93, 2.312, 20.661], [6.702, 4.884, 24.581], [8.488, 6.106, 15.071], [0.422, 7.584, 22.862], [5.549, 9.925, 23.547], [0.585, 6.859, 18.651], [6.769, 8.482, 20.659], [7.463, 2.749, 22.648], [6.265, 6.193, 21.846], [4.872, 8.208, 19.02], [3.795, 7.561, 21.334], [2.041, 2.546, 22.482], [9.124, 10.026, 19.998], [2.794, 0.618, 22.31], [6.115, 7.953, 23.718], [5.019, 9.31, 15.834], [5.492, 6.441, 20.015], [7.262, 6.543, 18.984], [6.435, 0.338, 21.93], [4.675, 4.17, 22.584], [7.073, 9.916, 18.365], [3.563, 6.614, 24.11], [2.969, 4.188, 21.274], [9.526, 5.872, 17.485], [5.878, 9.619, 13.958], [8.598, 9.34, 23.009], [9.942, 0.874, 22.453], [3.29, 4.03, 15.817], [8.954, 2.47, 24.687], [1.386, 8.634, 13.131], [1.89, 5.709, 22.075], [4.51, 1.36, 23.134], [8.501, 1.004, 18.781], [7.944, 4.019, 18.304], [8.232, 0.998, 23.568], [2.143, 10.027, 18.515], [10.259, 9.343, 21.696], [8.356, 4.125, 23.783], [3.649, 5.405, 19.692], [1.417, 0.786, 20.637], [6.677, 1.667, 19.91], [2.513, 7.741, 22.865], [1.508, 9.673, 22.614], [5.984, 3.187, 18.626], [3.392, 5.404, 17.563], [3.762, 6.714, 15.97], [8.063, 2.385, 15.544], [0.796, 10.084, 17.087], [5.691, 5.035, 13.408], [3.585, 8.304, 15.404], [5.766, 0.426, 16.804], [2.113, 6.086, 10.215], [0.199, 9.428, 13.776], [0.535, 0.672, 14.259], [3.865, 3.215, 18.096], [2.083, 9.058, 15.736], [7.137, 1.832, 17.313], [10.12, 8.47, 18.011], [6.795, 0.6, 14.868], [4.949, 3.63, 14.46], [4.52, 2.294, 13.065], [7.536, 5.099, 13.38], [9.604, 2.432, 19.692], [2.067, 1.739, 17.147], [9.777, 8.53, 15.069], [10.484, 5.179, 15.77], [7.737, 7.746, 16.803]]}, "structure_after_r2SCAN": {"cell_angstrom": [10.5, 10.5, 30.0], "elements": "Si O O Si Si Si Si O O Si Si O Si O O O O O O Si O O Si O O O O Si O Si O Si O O O O O O Si O O O Si O Si O Si Si O Si O Si Si O O Si O O O O O O O Si O Si O O O O O O O O O O Hf O O O O O O Hf Hf O Hf Hf Hf Hf O Hf O O Hf Hf Hf O O O O O O Hf Hf O O O O O O O Hf O O Hf O O O O O Hf O Hf O O O O O O O Hf O Hf O Hf Hf O O O Hf O Hf Hf O Sc Sc O V Sc O V O O O O O O Sc O Sc O O O Sc O", "tags": "1110011111001010100011011001101010001010101110000111001010011011011101011112112112111111121112112111212211211121221112212111221212211211211122111111111111111111111111", "positions_angstrom": [[3.024, 3.362, 16.221], [4.271, 8.867, 13.044], [4.087, 7.452, 11.104], [3.596, 3.694, 6.653], [5.059, 10.08, 8.472], [8.79, 2.46, 11.95], [3.521, 5.972, 11.127], [8.241, 0.891, 11.673], [0.692, 5.943, 13.803], [1.054, 1.911, 13.102], [6.963, 6.134, 8.24], [6.933, 4.547, 8.53], [9.278, 10.213, 11.083], [4.485, 0.013, 5.262], [10.387, 2.132, 12.0], [4.47, 0.942, 7.776], [6.728, 4.623, 15.204], [0.477, 1.61, 7.92], [4.698, 9.013, 7.325], [1.615, 8.083, 7.111], [8.0, 6.676, 11.896], [10.228, 5.837, 9.373], [4.222, 6.594, 6.605], [0.588, 4.622, 11.564], [8.287, 3.453, 10.743], [10.227, 4.294, 7.262], [6.672, 10.283, 8.639], [4.636, 8.978, 11.317], [4.834, 10.852, 11.893], [5.058, 1.201, 6.259], [8.317, 3.257, 13.281], [3.952, 9.093, 5.861], [10.102, 0.175, 9.784], [4.401, 7.62, 5.325], [2.312, 8.982, 5.902], [0.42, 6.954, 7.039], [10.277, 9.802, 12.344], [8.428, 6.353, 7.537], [4.411, 3.424, 9.726], [5.656, 6.439, 7.348], [4.213, 2.56, 15.505], [4.059, 3.789, 8.2], [3.822, 1.679, 11.911], [3.448, 2.328, 10.451], [7.295, 3.271, 9.456], [4.502, 2.638, 5.808], [7.608, 0.792, 7.74], [0.862, 3.185, 7.737], [8.03, 2.126, 8.612], [7.428, 7.769, 10.914], [2.369, 1.146, 12.508], [0.961, 5.062, 10.066], [9.959, 5.845, 7.778], [2.048, 3.235, 6.636], [8.563, 8.878, 10.599], [10.395, 0.1, 8.173], [6.876, 7.103, 9.536], [1.39, 3.783, 9.163], [3.802, 5.15, 6.004], [4.328, 9.605, 9.823], [7.623, 9.179, 13.772], [8.996, 0.065, 7.311], [2.967, 5.31, 12.564], [8.342, 8.334, 14.919], [0.916, 9.347, 7.912], [1.425, 4.85, 12.933], [5.862, 2.718, 9.921], [6.252, 8.789, 11.514], [6.688, 1.162, 6.424], [4.48, 4.86, 10.467], [2.917, 7.122, 7.52], [5.202, 5.909, 17.255], [5.604, 4.876, 19.87], [1.24, 4.028, 19.444], [9.29, 1.554, 16.819], [6.468, 1.044, 24.316], [7.201, 6.259, 16.696], [4.348, 1.413, 18.045], [8.398, 6.82, 22.676], [0.846, 8.71, 19.888], [1.482, 3.372, 13.669], [9.662, 4.78, 21.934], [10.123, 6.154, 19.459], [9.875, 4.686, 18.108], [7.938, 9.051, 18.521], [1.047, 5.75, 17.139], [2.46, 2.154, 18.78], [2.697, 9.313, 19.201], [-0.019, 3.123, 21.033], [4.996, 6.62, 23.185], [8.842, 8.308, 20.438], [5.316, 3.228, 21.376], [3.482, 10.96, 20.263], [3.309, 10.212, 23.144], [5.447, 10.887, 19.593], [10.051, 6.735, 21.41], [7.335, 8.398, 21.969], [2.179, 7.979, 17.65], [9.534, 4.179, 16.049], [3.598, 3.047, 20.256], [6.381, 5.622, 24.159], [8.299, 6.689, 14.73], [0.101, 8.321, 22.439], [5.228, 10.663, 23.125], [0.297, 7.651, 18.216], [6.43, 9.191, 20.24], [7.142, 3.487, 22.226], [5.953, 6.925, 21.428], [4.556, 8.954, 18.583], [3.468, 8.309, 20.885], [1.72, 3.283, 22.06], [8.792, 10.769, 19.586], [2.473, 1.355, 21.888], [5.794, 8.691, 23.296], [4.805, 9.995, 15.134], [5.189, 7.199, 19.618], [6.925, 7.299, 18.53], [6.114, 1.076, 21.508], [4.354, 4.907, 22.162], [6.755, 10.62, 17.952], [3.242, 7.352, 23.687], [2.643, 4.926, 20.872], [9.253, 6.608, 17.158], [6.058, 10.342, 13.502], [8.277, 10.078, 22.587], [9.621, 1.612, 22.031], [3.025, 4.815, 15.46], [8.633, 3.207, 24.265], [1.779, 8.416, 13.232], [1.569, 6.446, 21.653], [4.189, 2.098, 22.712], [8.13, 1.765, 18.438], [7.643, 4.727, 17.92], [7.911, 1.736, 23.146], [1.801, 10.795, 18.05], [9.938, 10.081, 21.289], [8.035, 4.863, 23.36], [3.339, 6.141, 19.258], [1.107, 1.538, 20.218], [6.336, 2.403, 19.506], [2.192, 8.479, 22.443], [1.187, 10.41, 22.192], [5.674, 3.95, 18.196], [3.116, 6.163, 17.174], [3.588, 7.515, 15.451], [7.941, 2.94, 15.37], [0.489, 11.014, 16.603], [5.636, 5.544, 12.971], [3.422, 8.935, 14.632], [5.419, 1.103, 16.368], [2.192, 6.081, 10.197], [0.683, 9.489, 13.792], [0.5, 0.924, 14.292], [3.537, 3.922, 17.709], [2.005, 9.788, 15.217], [6.75, 2.524, 16.978], [9.829, 9.272, 17.58], [6.705, 1.276, 14.615], [4.641, 4.322, 14.033], [4.538, 2.768, 12.821], [7.475, 5.337, 13.226], [9.279, 3.157, 19.318], [1.746, 2.485, 16.714], [10.004, 8.643, 14.847], [10.249, 5.877, 15.451], [7.557, 8.449, 16.333]]}, "run_times": ["melt and quench of 2 cells with the learned potential PET-MAD, 64 runs (166 atoms): 2,687 to 6,491 s each on 4 vCPUs (AMD EPYC, Intel Xeon).", "r²SCAN relaxation, 128 runs (166 atoms): 112 to 1,077 s each on 16 vCPUs (AMD EPYC, Intel Xeon).", "HSE06 single point, 4 runs (166 atoms): 555 to 1,062 s each on 16 vCPUs (AMD EPYC, Intel Xeon)."]}